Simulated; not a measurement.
{"formula": "W4MoCr", "space_group": "P4/mmm", "property": "electric field gradients and quadrupole couplings", "method": {"name": "r²SCAN", "program": "dft", "known_error": "In our tests on 74 crystals, 83 quadrupole couplings of various elements lay typically 10% from the measured ones, and within 25% four times in five, though small ones can be far off."}, "notes": ["The gradients are for atoms at rest. Vzz is the tensor's principal value of largest size. A coupling is the size of eQVzz/h, for the isotope's tabulated quadrupole moment Q (Stone, IAEA, INDC(NDS)-0833, 2021). A site's number counts its element's sites in the structure's order.", "Spin–orbit coupling is left out, which can move the gradients at and beside W. In our tests it moved some heavy elements' by next to nothing, and Bi's in Bi₂Se₃ by over half.", "We haven't compared a gradient at W1 and W2 with measurement, so the known error doesn't cover it.", "The remaining notes are on the crystal's structure and ground state.", "r²SCAN puts the magnetic metals Cr, Fe and Co too low in energy beside many of their compounds, so one that has been made can seem unstable, most of all where that element is among its competing phases."], "caution": "Some of these results are doubtful; see the notes after them.", "structure": {"cell": {"a": 3.119, "c": 9.347}, "sites": [["W", "2g", 0, 0, 0.3415], ["W", "2h", 0.5, 0.5, 0.1704], ["Mo", "1a", 0, 0, 0], ["Cr", "1d", 0.5, 0.5, 0.5]], "relaxed_in": "r²SCAN", "starting_structure": "a calculated one from the Alexandria database"}, "values": {"sites": {"W1": {"Vzz_1e21_V_per_m2": -3.01, "asymmetry": 0.0}, "W2": {"Vzz_1e21_V_per_m2": 1.84, "asymmetry": 0.0}, "Mo": {"Vzz_1e21_V_per_m2": 2.82, "asymmetry": 0.0, "isotope": "95Mo", "quadrupole_coupling_size_MHz": 1.5, "highest_NQR_line_MHz": 0.45}, "Cr": {"Vzz_1e21_V_per_m2": -1.07, "asymmetry": 0.0, "Vzz_axis": "along c", "isotope": "53Cr", "quadrupole_coupling_size_MHz": 3.89, "highest_NQR_line_MHz": 1.95}}}, "ground_state": {"method": "r²SCAN", "program": "dft", "energy_above_hull_meV_per_atom": 86, "magnetic_order": "none"}, "notes_on_the_results": {"notes": ["By Löwdin's projections, Cr's d orbitals hold 5.22 electrons, and dxy + dx²−y² − (dxz + dyz)/2 − dz² is −0.03, with z along the axis of Vzz. These counts move charge from anions to cations, so they compare only between sites with like neighbours, and to about 0.03 electron. A positive imbalance makes Vzz more positive, but uneven p orbitals, which aren't counted, often outweigh it.", "At W1, W2 and Mo, a coarser mesh of k-points may change the gradient by up to a quarter, or by 0.04 × 10²¹ V/m² where it is small."]}, "run_times": {"this_property": ["r²SCAN single point with electric field gradients (6 atoms, 4,056 k-points): 10 s on 16 vCPUs (AMD EPYC).", "r²SCAN single point with electric field gradients (6 atoms, 2,000 k-points): 22 s on 4 vCPUs (AMD EPYC).", "r²SCAN single point (6 atoms, 968 k-points): 18 s on 4 vCPUs (AMD EPYC).", "Together these used 5.3 vCPU-minutes."]}}